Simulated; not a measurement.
{"formula": "DyErO2S", "space_group": "P3m1", "property": "effective masses", "method": {"name": "r²SCAN without spin–orbit coupling or phonons, as the bare bands' conductivity masses, averaged over each edge's carriers at 300 K", "program": "Our DFT code and BoltzTraP2 26.3.1", "known_error": "We have no test with 4f electrons in the core, and in our tests against HSE06 with spin–orbit coupling, r²SCAN's mean masses were 8% off for the electrons of 12 semiconductors and 13% off for the holes of nine, which were mostly too light."}, "notes": ["A carrier's mass is the harmonic mean over directions.", "The distance to the next band is the least at one k-point, among the states within 0.1 eV of the edge.", "Real 4f levels, which are left out, can lie within the gap, and then take the place of a band edge.", "The remaining notes are on the crystal's structure and ground state.", "Dy and Er are calculated as trivalent, with their 4f electrons held in the core, so those moments and levels are left out. Their PAW files are pslibrary's, regenerated with an added f projector that was set by agreement with VASP.", "The gap in r²SCAN is usually too narrow, but the 4f levels that are left out, above all Pr's and Tb's, can really lie inside a wide gap, and make the real one narrower still."], "values": {"electron_mass_mₑ": 0.67, "electron_masses_by_direction_mₑ": {"in the ab plane": 0.61, "along c": 0.82}, "electron_density_of_states_mass_mₑ": 1.0, "effective_density_of_conduction_states_at_300_K_per_cm3": 2.7e+19, "conduction_bottom_at": "K", "distance_to_the_next_conduction_band_eV": 2.27, "hole_mass_mₑ": 1.1, "hole_masses_by_direction_mₑ": {"in the ab plane": 0.76, "along c": 5.5}, "hole_density_of_states_mass_mₑ": 2.8, "effective_density_of_valence_states_at_300_K_per_cm3": 1.2e+20, "valence_top_at": "A", "distance_to_the_next_valence_band_eV": 0.0}, "structure": {"cell": {"a": 3.763, "c": 6.553}, "sites": [["Dy", "1a", 0, 0, 0], ["Er", "1b", "1/3", "2/3", 0.4333], ["O", "1a", 0, 0, 0.3481], ["O", "1b", "1/3", "2/3", 0.0903], ["S", "1c", "2/3", "1/3", 0.715]], "relaxed_in": "r²SCAN", "starting_structure": "a calculated one from the Open Quantum Materials Database"}, "ground_state": {"method": "r²SCAN", "program": "our DFT code", "energy_above_hull_meV_per_atom": 1, "magnetic_order_without_4f_moments": "none"}, "notes_on_the_results": {"notes": ["Two bands meet at the valence top, to within 5 meV."]}, "run_times": {"this_property": ["Our DFT code, r²SCAN single point with band energies, 5 runs (5 atoms, 144 k-points): from 4 s (bands at 94 k-points) to 6 s (bands at 320 k-points) on 4 vCPUs (AMD EPYC), summing to 26 s.", "BoltzTraP2, band interpolation and Boltzmann transport (5 atoms, 4 bands, 485 irreducible k-points): 10 s on 4 vCPUs (AMD EPYC).", "Together these used 2.4 vCPU-minutes."]}}